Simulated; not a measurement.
{"formula": "Y2NiPt", "space_group": "Amm2", "property": "Bader charges", "method": {"name": "r²SCAN, with Bader's analysis of the density", "program": "our DFT code", "known_error": "In our tests on over 100 crystals, our DFT code's and VASP's mean charges of an element differed by 0.01 e in the median, and by about 0.3 e at most, in perchlorates, where our DFT code's match a calculation with all the electrons."}, "notes": ["A Bader charge is not an oxidation state: in a salt it's usually smaller, and in an alloy it also counts how the atoms share the space.", "Our own script averages the atoms' charges, and gives any maximum of the density on a bond between two like atoms of a non-metal or metalloid to those atoms.", "Electrons between the atoms, as in an electride, count as an atom's unless the density has a maximum there.", "The values leave out spin–orbit coupling."], "structure": {"cell": {"a": 4.254, "b": 3.846, "c": 10.377}, "sites": [["Y", "2a", 0, 0, 0], ["Y", "2b", 0.5, 0, 0.2813], ["Ni", "2a", 0, 0, 0.7185], ["Pt", "2b", 0.5, 0, 0.5653]], "relaxed_in": "r²SCAN", "starting_structure": "a calculated one from the Alexandria database"}, "values": {"mean_charges_e": {"Y": 1.63, "Ni": -1.27, "Pt": -1.99}, "mean_basin_volumes_Å3": {"Y": 16.1, "Ni": 23.1, "Pt": 29.7}}, "ground_state": {"method": "r²SCAN", "program": "our DFT code", "energy_above_hull_meV_per_atom": 0, "magnetic_order": "none"}, "run_times": {"this_property": ["Our DFT code, r²SCAN single point with Bader charges (4 atoms, 2,808 k-points): 52 s on 4 vCPUs (AMD EPYC)."]}}